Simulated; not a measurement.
{"formula": "La3SbS6", "space_group": "Cmc2_1", "property": "doping limits", "method": {"name": "r²SCAN+rVV10 supercells of the charged native defects, at one k-point, corrected for their size, and set against HSE06's band edges", "program": "VASP 6.6.1, with our DFT code for the band edges and the permittivity, and pydefect 0.10.1 for the correction", "known_error": "Where two crystals' limits differed by 0.75 eV or more, the one with the lower value had reached the higher measured carrier density in 26 of 26 p-type pairs, mostly against three oxides, and 36 of 47 n-type ones, and in wide gaps the limits can be too hopeful by 0.7 eV or more."}, "notes": ["A limit is the Fermi level at which the first of these native defects costs nothing, and says nothing of whether a dopant dissolves or is shallow.", "The remaining notes are on the crystal's structure and ground state.", "The gap in r²SCAN+rVV10 is typically 20 to 30% too narrow, by our tests."], "values": {"host_band_gap_eV": 1.99, "p_type_limit_above_valence_band_eV": null, "n_type_limit_below_conduction_band_eV": null, "growth_for_these_limits": "the best for each doping"}, "structure": {"cell": {"a": 11.065, "b": 13.846, "c": 7.078}, "sites": [["La", "4a", 0, 0.0998, 0], ["La", "8b", 0.186, 0.3979, 0.0814], ["Sb", "4a", 0, 0.326, 0.6091], ["S", "4a", 0, 0.2699, 0.2306], ["S", "4a", 0, 0.4849, 0.8358], ["S", "8b", 0.162, 0.2412, 0.7846], ["S", "8b", 0.1638, 0.024, 0.2892]], "relaxed_in": "r²SCAN+rVV10", "starting_structure": "a calculated one from the Alexandria database"}, "ground_state": {"method": "r²SCAN+rVV10", "program": "our DFT code", "energy_above_hull_meV_per_atom": 49, "magnetic_order": "none"}, "notes_on_the_results": {"notes": ["The limits are from vacancies of La, Sb and S; interstitial La, Sb and S; the antisites S on La, S on Sb, La on S, Sb on La and Sb on S. Of the sites of S, only three were calculated. Net charges are in brackets, with any spin. With its electrons paired, each is taken at its usual charges, or, if it has none, at growing charges of both signs, up to one that is too great for it, and beyond 4 only as far as its ions' full charges lead. Unpaired electrons are tried where one of those states has a level for them. A listed state needn't be the defect's stable one anywhere in the gap, and at a high charge may include carriers that the host traps beside it. The supercell has 60 atoms, and its images lie 11.3 Å apart. There, at one mean-value k-point, away from Γ, VASP relaxed 92 defect structures with PBEsol, and then, with r²SCAN+rVV10, each defect's best at each charge that it held. A relaxation stops, often at its first step in the second functional, once it is predicted to gain under 4 meV more in the first or 8 meV in the second, and that gain is counted. One that runs out of steps may have up to 50 meV left. The size correction (after Kumagai and Oba) uses a static permittivity of 14 to 35 by axis.", "Aligned by the mean electrostatic potential, HSE06's valence-band top lies 0.20 eV below r²SCAN+rVV10's, and its conduction-band bottom 0.27 eV above r²SCAN+rVV10's, whose gap is 1.52 eV with the supercell's settings. These values leave out spin–orbit coupling, which narrows the ground state's gap by 0.02 eV. The chemical potentials are bounded by the crystal's competing phases, calculated in our DFT code with r²SCAN+rVV10 at 0 K. Any lower form of its own formula is ignored. These energies put the crystal 49 meV per atom above its competing phases of other formulas, so it is taken as level with them, which narrows the chemical potentials' range or fixes them.", "p-type limit: not settled, since the whole cell rearranged around one form of La on S (5+), which might pin first. The structures that did settle put it at 0.18 eV or more, counted from the valence-band top into the gap. With the Fermi level at that value, interstitial Sb (3+) costs nothing. This is with chemical potentials, counted from the elements at 0 K, of −5.64 eV for La, −0.10 eV for Sb and −0.47 eV for S, in equilibrium with solid La₂S₃ from the Materials Project, solid Sb₂S₃ from the Materials Project and solid La₂SbS₅ from Alexandria. The limit depends on how stable solid La₂SbS₅ really is, for which only a predicted structure was used.", "In that growth, with the Fermi level at the valence-band top, the formation energies, in the order in which the donors would pin it, are −0.54 eV for interstitial Sb (3+), −0.39 eV for interstitial Sb (5+), −0.10 eV for Sb on La (2+), 0.17 eV for the S vacancy (2+), 0.18 eV for interstitial Sb (2+, spin 1/2), 0.12 eV for Sb on La (+, spin 1/2), 0.43 eV for interstitial La (3+), 0.68 eV for La on S (4+, spin 1/2), 1.01 eV for La on S (5+), 1.25 eV for La on S (3+), 1.54 eV for interstitial La (2+, spin 1/2), 2.64 eV for S on La (3+), 0.92 eV for the S vacancy (+, spin 1/2), 2.11 eV for La on S (2+, spin 1/2), 2.20 eV for S on Sb (+), 2.57 eV for S on La (+) and 2.95 eV for La on S (+). Where a defect costs more at a greater charge, by these energies it never takes that charge with the Fermi level in the gap. Interstitial Sb (3+) has 3 S at 2.42 to 2.50 Å.", "n-type limit: not settled, since the whole cell rearranged around one form of S on La (5−), which might pin first. The structures that did settle put it at 0.63 eV or more, counted from the conduction-band bottom into the gap. With the Fermi level at that value, interstitial S (2−) costs nothing. This is with chemical potentials, counted from the elements at 0 K, of −5.55 eV for La, 0.00 eV for Sb and −0.53 eV for S, in equilibrium with elemental Sb, solid La₂S₃ from the Materials Project and solid Sb₂S₃ from the Materials Project.", "In that growth, with the Fermi level at the conduction-band bottom, the formation energies, in the order in which the acceptors would pin it, are −1.26 eV for interstitial S (2−), −1.64 eV for the Sb vacancy (3−), −1.22 eV for the La vacancy (3−), −1.04 eV for S on La (5−), −0.44 eV for S on La (3−), 0.28 eV for interstitial S (−, spin 1/2), 0.90 eV for the S vacancy (2−), 0.92 eV for S on La (2−, spin 1/2), 0.93 eV for Sb on S (−), 1.48 eV for S on La (−), 1.71 eV for the S vacancy (−, spin 1/2) and 4.68 eV for La on S (−). For a lower form of the S vacancy (2−), a lower form of La on S (−) and La on S (3−) there is only a rough estimate from PBEsol, by which each would pin the Fermi level later. Interstitial S (2−) has 1 Sb at 2.51 Å, 1 S at 2.79 Å and 3 La at 2.84 to 3.03 Å, and one S atom has moved 1.1 Å away from it.", "Interstitial Sb (4+) and S on La (2+) are left out, since each doesn't hold that charge here, and takes electrons from the valence band or from distant atoms. S on La (4−) is left out, since it doesn't hold that charge here, and gives electrons to the conduction band or to distant atoms. Whether a defect holds a charge was tested only in PBEsol or r²SCAN, so a state that is left out might be held with the Fermi level between r²SCAN's band edge and HSE06's."]}, "run_times": {"this_property": ["Our DFT code, r²SCAN single point (20 atoms, 16 k-points): 22 s on 4 vCPUs (AMD EPYC).", "Our DFT code, r²SCAN single point (20 atoms, 90 k-points): 33 s on 16 vCPUs (Intel Xeon).", "Our DFT code, r²SCAN single point with band energies, 2 runs (20 atoms, 16 k-points): 20 s (bands at 40 k-points) and 33 s (bands at 48 k-points) on 16 vCPUs (AMD EPYC).", "Our DFT code, HSE06 single point with band energies (20 atoms, 16 k-points, bands at 4 k-points): 3.6 min on 16 vCPUs (AMD EPYC).", "Our DFT code, r²SCAN single point with band energies (20 atoms, 36 k-points, bands at 4 k-points): 49 s on 4 vCPUs (Intel Xeon).", "Our DFT code, r²SCAN DFPT Γ-point phonons, permittivity and Born charges with their ground state (20 atoms, 32 k-points, further k-points of its own for the field's response): 68 s on 16 vCPUs (AMD EPYC).", "pydefect, finite-size charge corrections, 121 runs: 1 to 3 s each on 4 vCPUs, summing to 4.5 min.", "Its runs, timed or not, include those on the perfect crystal, and any on an element, but not those behind its hull of competing phases."]}}